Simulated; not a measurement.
{"material": "amorphous Mg₀.₆Ta₀.₄O₁.₆ on 4H-SiC", "family": "amorphous insulators on GaN and silicon carbide", "design": {"channel": "4H-SiC", "host": "Mg", "guest": "Ta", "share": 0.4, "nitrogen": 0}, "what": "one periodic stack of amorphous Mg₀.₆Ta₀.₄O₁.₆ and 4H-SiC(0001), with two interfaces", "formula": "Mg24Ta16C120H24O76Si120", "method": "Quenched from the melt with the learned potential PET-MAD, and partly relaxed in r²SCAN with the channel's inner planes held. The barriers use this stack's line-up, HSE06 edges for the channel, and dielectric-dependent PBE0 edges for the vibrating glass. The channel is two mirrored halves, whose backs are capped with hydrogen and face each other across a gap.", "check_against_measurements": {"summary": "Barriers for holes were compared with 18 photoemission values from three groups, mostly of simple oxides on GaN. A change of insulator within one group's values was 0.63 eV off, against 1.03 eV for predicting no change, but among the metal oxides alone it was hardly better than predicting no change. Barriers for electrons failed the same check (1.6 eV off, no better than no change), and oxynitrides, the interface's own dipole and the other properties are unchecked.", "properties": {"barrier for holes": {"bar": "missed, with an error in a change of 0.63 eV, where 0.5 was allowed and predicting no change gives 1.03", "least_change_taken_as_resolved": "0.65 eV"}}, "failed": {"barrier for electrons": "an error in a change of 1.63 eV, against a bar of 0.50 and 1.60 for predicting no change"}}, "known_limit": "Against 12 measured cases on GaN and SiC, ten of this method's conduction edges were within about 0.8 eV, as often high as low. MgO's was about 3 eV too low, and that of an oxide of Al and Ti 1.5 eV too high. So a change in the barrier for electrons between insulators was no better than predicting none.", "caveats": ["By our own rule, a cell is partly crystallised if its cations' strongest Bragg peak is over half a perfect crystal's. Glassy ones have 0.15 to 0.4 of it, and some lie between.", "The hybrid's gaps of these glasses can miss those of real films by about 2 eV either way. Silica's is 9.9 eV against a measured 8.9 (Afanas'ev and Stesmans, 2000), and MgO's barriers on GaN are 2.3 eV for holes and 0.1 for electrons, against a measured 1.2 and 2.8 (Supardan and colleagues, 2019)."], "why_null": "On GaN, this method put the conduction edge about 3 eV too low for MgO, and 1.5 eV too high for an oxide of Al and Ti, so it gives no barrier for electrons for insulators like those.", "quench_ps": 14.1, "partly_crystallised": false, "strongest_bragg_peak_of_the_cations": 0.486, "barriers_ev": {"electrons": null, "holes": 2.477}, "r2scan_gap_at_one_k_point_ev": 2.727, "largest_force_left_ev_angstrom": 0.12, "structure_from_learned_potential": {"lattice_angstrom": [[9.228, 5.328, 0.0], [-9.228, 5.328, 0.0], [0.0, 0.0, 43.76]], "sites_fractional": [["Si", 0.9983, 0.4991, 0.6258], ["Si", 0.1664, 0.8326, 0.6254], ["Si", 0.9995, 0.999, 0.6276], ["Si", 0.1627, 0.3328, 0.6252], ["Si", 0.33, 0.6647, 0.6258], ["Si", 0.3324, 0.1668, 0.6275], ["Si", 0.4998, 0.5034, 0.626], ["Si", 0.6647, 0.8353, 0.6265], ["Si", 0.4958, 0.9991, 0.6253], ["Si", 0.6655, 0.3385, 0.6269], ["Si", 0.8293, 0.6653, 0.6274], ["Si", 0.8284, 0.1659, 0.6257], ["C", 0.1649, 0.6652, 0.6116], ["C", 0.3314, 0.0003, 0.6116], ["C", 0.164, 0.1658, 0.6126], ["C", 0.331, 0.4996, 0.6117], ["C", 0.497, 0.8322, 0.6118], ["C", 0.4987, 0.3354, 0.6122], ["C", 0.6661, 0.6696, 0.612], ["C", 0.8331, 0.0005, 0.6127], ["C", 0.6628, 0.1678, 0.6123], ["C", 0.8335, 0.5019, 0.6119], ["C", 0.9981, 0.8324, 0.6132], ["C", 0.9959, 0.3316, 0.6116], ["Si", 0.1663, 0.6664, 0.5685], ["Si", 0.3332, 0.0004, 0.5686], ["Si", 0.1661, 0.1662, 0.5691], ["Si", 0.3332, 0.4999, 0.5685], ["Si", 0.4993, 0.8328, 0.5686], ["Si", 0.4998, 0.3336, 0.5691], ["Si", 0.6667, 0.6672, 0.5689], ["Si", 0.8336, 0.0, 0.569], ["Si", 0.6658, 0.1671, 0.5688], ["Si", 0.8333, 0.5005, 0.5689], ["Si", 0.9994, 0.8331, 0.5692], ["Si", 0.999, 0.3328, 0.5685], ["C", 0.1667, 0.5, 0.5544], ["C", 0.3333, 0.8333, 0.5544], ["C", 0.1667, 1.0, 0.5544], ["C", 0.3333, 0.3333, 0.5544], ["C", 0.5, 0.6667, 0.5544], ["C", 0.5, 0.1667, 0.5544], ["C", 0.6667, 0.5, 0.5544], ["C", 0.8333, 0.8333, 0.5544], ["C", 0.6667, 1.0, 0.5544], ["C", 0.8333, 0.3333, 0.5544], ["C", 0.0, 0.6667, 0.5544], ["C", 0.0, 0.1667, 0.5544], ["Si", 0.1667, 0.5, 0.5112], ["Si", 0.3333, 0.8333, 0.5112], ["Si", 0.1667, 1.0, 0.5112], ["Si", 0.3333, 0.3333, 0.5112], ["Si", 0.5, 0.6667, 0.5112], ["Si", 0.5, 0.1667, 0.5112], ["Si", 0.6667, 0.5, 0.5112], ["Si", 0.8333, 0.8333, 0.5112], ["Si", 0.6667, 1.0, 0.5112], ["Si", 0.8333, 0.3333, 0.5112], ["Si", 0.0, 0.6667, 0.5112], ["Si", 0.0, 0.1667, 0.5112], ["C", 0.1667, 0.6667, 0.4968], ["C", 0.3333, 0.0, 0.4968], ["C", 0.1667, 0.1667, 0.4968], ["C", 0.3333, 0.5, 0.4968], ["C", 0.5, 0.8333, 0.4968], ["C", 0.5, 0.3333, 0.4968], ["C", 0.6667, 0.6667, 0.4968], ["C", 0.8333, 0.0, 0.4968], ["C", 0.6667, 0.1667, 0.4968], ["C", 0.8333, 0.5, 0.4968], ["C", 0.0, 0.8333, 0.4968], ["C", 0.0, 0.3333, 0.4968], ["Si", 0.1667, 0.6667, 0.4536], ["Si", 0.3333, 0.0, 0.4536], ["Si", 0.1667, 0.1667, 0.4536], ["Si", 0.3333, 0.5, 0.4536], ["Si", 0.5, 0.8333, 0.4536], ["Si", 0.5, 0.3333, 0.4536], ["Si", 0.6667, 0.6667, 0.4536], ["Si", 0.8333, 0.0, 0.4536], ["Si", 0.6667, 0.1667, 0.4536], ["Si", 0.8333, 0.5, 0.4536], ["Si", 0.0, 0.8333, 0.4536], ["Si", 0.0, 0.3333, 0.4536], ["C", 1.0, 0.5, 0.4394], ["C", 0.1667, 0.8333, 0.4394], ["C", 0.0, 0.0, 0.4394], ["C", 0.1667, 0.3333, 0.4394], ["C", 0.3333, 0.6667, 0.4394], ["C", 0.3333, 0.1667, 0.4394], ["C", 0.5, 0.5, 0.4394], ["C", 0.6667, 0.8333, 0.4394], ["C", 0.5, 1.0, 0.4394], ["C", 0.6667, 0.3333, 0.4394], ["C", 0.8333, 0.6667, 0.4394], ["C", 0.8333, 0.1667, 0.4394], ["Si", 1.0, 0.5, 0.3961], ["Si", 0.1667, 0.8333, 0.3961], ["Si", 0.0, 0.0, 0.3961], ["Si", 0.1667, 0.3333, 0.3961], ["Si", 0.3333, 0.6667, 0.3961], ["Si", 0.3333, 0.1667, 0.3961], ["Si", 0.5, 0.5, 0.3961], ["Si", 0.6667, 0.8333, 0.3961], ["Si", 0.5, 1.0, 0.3961], ["Si", 0.6667, 0.3333, 0.3961], ["Si", 0.8333, 0.6667, 0.3961], ["Si", 0.8333, 0.1667, 0.3961], ["C", 0.1667, 0.6667, 0.3817], ["C", 0.3333, 0.0, 0.3817], ["C", 0.1667, 0.1667, 0.3817], ["C", 0.3333, 0.5, 0.3817], ["C", 0.5, 0.8333, 0.3817], ["C", 0.5, 0.3333, 0.3817], ["C", 0.6667, 0.6667, 0.3817], ["C", 0.8333, 0.0, 0.3817], ["C", 0.6667, 0.1667, 0.3817], ["C", 0.8333, 0.5, 0.3817], ["C", 0.0, 0.8333, 0.3817], ["C", 0.0, 0.3333, 0.3817], ["H", 0.1667, 0.6667, 0.3572], ["H", 0.3333, 0.0, 0.3572], ["H", 0.1667, 0.1667, 0.3572], ["H", 0.3333, 0.5, 0.3572], ["H", 0.5, 0.8333, 0.3572], ["H", 0.5, 0.3333, 0.3572], ["H", 0.6667, 0.6667, 0.3572], ["H", 0.8333, 0.0, 0.3572], ["H", 0.6667, 0.1667, 0.3572], ["H", 0.8333, 0.5, 0.3572], ["H", 0.0, 0.8333, 0.3572], ["H", 0.0, 0.3333, 0.3572], ["Si", 0.0052, 0.5047, 0.0001], ["Si", 0.1708, 0.8379, 0.9994], ["Si", 0.0041, 0.0046, 0.0007], ["Si", 0.1718, 0.3396, 0.0002], ["Si", 0.3375, 0.6707, 0.9991], ["Si", 0.3394, 0.1727, 0.0003], ["Si", 0.5046, 0.5044, 0.0003], ["Si", 0.6717, 0.8374, 0.9985], ["Si", 0.5036, 0.0063, 0.9981], ["Si", 0.6692, 0.3365, 0.0004], ["Si", 0.8376, 0.6725, 0.9997], ["Si", 0.8373, 0.1705, 0.9999], ["C", 0.1708, 0.6714, 0.014], ["C", 0.3364, 0.0042, 0.0137], ["C", 0.1717, 0.172, 0.0141], ["C", 0.3379, 0.5045, 0.0142], ["C", 0.504, 0.8384, 0.0127], ["C", 0.5041, 0.3376, 0.0145], ["C", 0.6703, 0.6705, 0.014], ["C", 0.8365, 0.0038, 0.0142], ["C", 0.6702, 0.1705, 0.0139], ["C", 0.8365, 0.5038, 0.0137], ["C", 0.0039, 0.837, 0.0142], ["C", 0.0039, 0.3372, 0.0142], ["Si", 0.1675, 0.6677, 0.0573], ["Si", 0.3337, 0.0004, 0.0572], ["Si", 0.1676, 0.1676, 0.0575], ["Si", 0.3341, 0.5009, 0.0575], ["Si", 0.5008, 0.8344, 0.0567], ["Si", 0.5006, 0.334, 0.0578], ["Si", 0.6672, 0.6675, 0.0574], ["Si", 0.8334, 0.0004, 0.0574], ["Si", 0.6671, 0.167, 0.0573], ["Si", 0.8338, 0.5006, 0.0574], ["Si", 0.0006, 0.8337, 0.0575], ["Si", 0.0006, 0.3338, 0.0575], ["C", 0.1667, 0.5, 0.0718], ["C", 0.3333, 0.8333, 0.0718], ["C", 0.1667, 1.0, 0.0718], ["C", 0.3333, 0.3333, 0.0718], ["C", 0.5, 0.6667, 0.0718], ["C", 0.5, 0.1667, 0.0718], ["C", 0.6667, 0.5, 0.0718], ["C", 0.8333, 0.8333, 0.0718], ["C", 0.6667, 1.0, 0.0718], ["C", 0.8333, 0.3333, 0.0718], ["C", 0.0, 0.6667, 0.0718], ["C", 0.0, 0.1667, 0.0718], ["Si", 0.1667, 0.5, 0.1151], ["Si", 0.3333, 0.8333, 0.1151], ["Si", 0.1667, 1.0, 0.1151], ["Si", 0.3333, 0.3333, 0.1151], ["Si", 0.5, 0.6667, 0.1151], ["Si", 0.5, 0.1667, 0.1151], ["Si", 0.6667, 0.5, 0.1151], ["Si", 0.8333, 0.8333, 0.1151], ["Si", 0.6667, 1.0, 0.1151], ["Si", 0.8333, 0.3333, 0.1151], ["Si", 0.0, 0.6667, 0.1151], ["Si", 0.0, 0.1667, 0.1151], ["C", 0.1667, 0.6667, 0.1295], ["C", 0.3333, 0.0, 0.1295], ["C", 0.1667, 0.1667, 0.1295], ["C", 0.3333, 0.5, 0.1295], ["C", 0.5, 0.8333, 0.1295], ["C", 0.5, 0.3333, 0.1295], ["C", 0.6667, 0.6667, 0.1295], ["C", 0.8333, 0.0, 0.1295], ["C", 0.6667, 0.1667, 0.1295], ["C", 0.8333, 0.5, 0.1295], ["C", 0.0, 0.8333, 0.1295], ["C", 0.0, 0.3333, 0.1295], ["Si", 0.1667, 0.6667, 0.1726], ["Si", 0.3333, 0.0, 0.1726], ["Si", 0.1667, 0.1667, 0.1726], ["Si", 0.3333, 0.5, 0.1726], ["Si", 0.5, 0.8333, 0.1726], ["Si", 0.5, 0.3333, 0.1726], ["Si", 0.6667, 0.6667, 0.1726], ["Si", 0.8333, 0.0, 0.1726], ["Si", 0.6667, 0.1667, 0.1726], ["Si", 0.8333, 0.5, 0.1726], ["Si", 0.0, 0.8333, 0.1726], ["Si", 0.0, 0.3333, 0.1726], ["C", 1.0, 0.5, 0.1869], ["C", 0.1667, 0.8333, 0.1869], ["C", 0.0, 0.0, 0.1869], ["C", 0.1667, 0.3333, 0.1869], ["C", 0.3333, 0.6667, 0.1869], ["C", 0.3333, 0.1667, 0.1869], ["C", 0.5, 0.5, 0.1869], ["C", 0.6667, 0.8333, 0.1869], ["C", 0.5, 1.0, 0.1869], ["C", 0.6667, 0.3333, 0.1869], ["C", 0.8333, 0.6667, 0.1869], ["C", 0.8333, 0.1667, 0.1869], ["Si", 1.0, 0.5, 0.2302], ["Si", 0.1667, 0.8333, 0.2302], ["Si", 0.0, 0.0, 0.2302], ["Si", 0.1667, 0.3333, 0.2302], ["Si", 0.3333, 0.6667, 0.2302], ["Si", 0.3333, 0.1667, 0.2302], ["Si", 0.5, 0.5, 0.2302], ["Si", 0.6667, 0.8333, 0.2302], ["Si", 0.5, 1.0, 0.2302], ["Si", 0.6667, 0.3333, 0.2302], ["Si", 0.8333, 0.6667, 0.2302], ["Si", 0.8333, 0.1667, 0.2302], ["C", 0.1667, 0.6667, 0.2446], ["C", 0.3333, 0.0, 0.2446], ["C", 0.1667, 0.1667, 0.2446], ["C", 0.3333, 0.5, 0.2446], ["C", 0.5, 0.8333, 0.2446], ["C", 0.5, 0.3333, 0.2446], ["C", 0.6667, 0.6667, 0.2446], ["C", 0.8333, 0.0, 0.2446], ["C", 0.6667, 0.1667, 0.2446], ["C", 0.8333, 0.5, 0.2446], ["C", 0.0, 0.8333, 0.2446], ["C", 0.0, 0.3333, 0.2446], ["H", 0.1667, 0.6667, 0.269], ["H", 0.3333, 0.0, 0.269], ["H", 0.1667, 0.1667, 0.269], ["H", 0.3333, 0.5, 0.269], ["H", 0.5, 0.8333, 0.269], ["H", 0.5, 0.3333, 0.269], ["H", 0.6667, 0.6667, 0.269], ["H", 0.8333, 0.0, 0.269], ["H", 0.6667, 0.1667, 0.269], ["H", 0.8333, 0.5, 0.269], ["H", 0.0, 0.8333, 0.269], ["H", 0.0, 0.3333, 0.269], ["O", 0.8105, 0.1608, 0.6634], ["O", 0.4896, 0.9855, 0.6633], ["O", 0.9863, 0.3139, 0.8301], ["Mg", 0.8415, 0.0066, 0.9373], ["O", 0.175, 0.0232, 0.9131], ["O", 0.8441, 0.6769, 0.9618], ["O", 0.6381, 0.6521, 0.7187], ["O", 0.1152, 0.4829, 0.7772], ["Mg", 0.4946, 0.5438, 0.8717], ["O", 0.7416, 0.0657, 0.812], ["Ta", 0.5091, 0.3481, 0.931], ["O", 0.5005, 0.1887, 0.9088], ["Mg", 0.1835, 0.6794, 0.938], ["O", 0.0107, 0.0092, 0.9634], ["Mg", 0.3288, 0.0653, 0.7826], ["O", 0.007, 0.5063, 0.9625], ["Mg", 0.3389, 0.5135, 0.9365], ["O", 0.4656, 0.9935, 0.7811], ["O", 0.0185, 0.165, 0.9123], ["Ta", 0.7923, 0.267, 0.8235], ["O", 0.1631, 0.3429, 0.663], ["O", 0.8846, 0.012, 0.8546], ["O", 0.6757, 0.01, 0.913], ["O", 0.787, 0.47, 0.7211], ["O", 0.1829, 0.8299, 0.6626], ["O", 0.3293, 0.6604, 0.9619], ["Mg", 0.5711, 0.6593, 0.7671], ["O", 0.8343, 0.0241, 0.7162], ["O", 0.6693, 0.5083, 0.9139], ["O", 0.2861, 0.7378, 0.8065], ["O", 0.1445, 0.4989, 0.9086], ["O", 0.9795, 0.8741, 0.7379], ["Ta", 0.9387, 0.7565, 0.7785], ["Mg", 0.9193, 0.4497, 0.7534], ["Mg", 0.324, 0.3215, 0.6855], ["O", 0.8504, 0.3499, 0.913], ["O", 0.7431, 0.6179, 0.7733], ["O", 0.8735, 0.8693, 0.9099], ["Mg", 0.1742, 0.5085, 0.8248], ["O", 0.3013, 0.4668, 0.7125], ["Ta", 0.6732, 0.0097, 0.6933], ["O", 0.1883, 0.2541, 0.7928], ["O", 0.6582, 0.8478, 0.6639], ["O", 0.6644, 0.3396, 0.9619], ["Mg", 0.0245, 0.1503, 0.8216], ["Mg", 0.4712, 0.1715, 0.7173], ["O", 0.6905, 0.6927, 0.8489], ["Mg", 0.6965, 0.697, 0.933], ["Ta", 0.3203, 0.8447, 0.6923], ["Ta", 0.2355, 0.6695, 0.7656], ["O", 0.8119, 0.6547, 0.6645], ["O", 0.1629, 0.1778, 0.7192], ["Mg", 0.491, 0.6634, 0.6926], ["Mg", 0.838, 0.5072, 0.9409], ["O", 0.5098, 0.6693, 0.9082], ["O", 0.6029, 0.1408, 0.841], ["Mg", 0.6073, 0.3935, 0.7708], ["Ta", 0.7411, 0.8647, 0.829], ["Mg", 0.3401, 0.0049, 0.9339], ["Ta", 0.508, 0.9437, 0.8172], ["O", 0.5044, 0.0259, 0.9612], ["Ta", 0.0004, 0.0097, 0.7092], ["Ta", 0.1462, 0.8082, 0.8351], ["Mg", 0.0113, 0.8457, 0.9372], ["Mg", 0.1762, 0.1788, 0.9405], ["O", 0.9351, 0.6707, 0.8182], ["O", 0.3294, 0.4845, 0.8427], ["O", 0.2048, 0.6655, 0.7156], ["O", 0.577, 0.8051, 0.8015], ["O", 0.6862, 0.8378, 0.9615], ["O", 0.5309, 0.4007, 0.8506], ["O", 0.1753, 0.3436, 0.9622], ["O", 0.9956, 0.6485, 0.9101], ["O", 0.5009, 0.5148, 0.6634], ["Mg", 0.6756, 0.1722, 0.9355], ["O", 0.9871, 0.3722, 0.7179], ["O", 0.3504, 0.1868, 0.9619], ["O", 0.0655, 0.8787, 0.8615], ["O", 0.8283, 0.4179, 0.8543], ["O", 0.1731, 0.8398, 0.9612], ["O", 0.4632, 0.4565, 0.7861], ["O", 0.3603, 0.3627, 0.9125], ["O", 0.3219, 0.6584, 0.6641], ["O", 0.5057, 0.5009, 0.9623], ["O", 0.4267, 0.2255, 0.7563], ["O", 0.346, 0.8411, 0.9098], ["Ta", 0.3524, 0.3393, 0.8204], ["O", 0.8819, 0.8955, 0.7993], ["Mg", 0.4619, 0.1827, 0.8604], ["Ta", 0.0415, 0.036, 0.8841], ["O", 0.6783, 0.3584, 0.6638], ["O", 0.8394, 0.1729, 0.9621], ["O", 0.1693, 0.1756, 0.8549], ["O", 0.1459, 0.8983, 0.7963], ["O", 0.9984, 0.9905, 0.6658], ["Mg", 0.3021, 0.3189, 0.7526], ["Mg", 0.0063, 0.3291, 0.9374], ["Mg", 0.8172, 0.3375, 0.6901], ["O", 0.3972, 0.666, 0.7556], ["O", 0.4996, 0.3619, 0.7077], ["O", 0.7686, 0.3507, 0.7875], ["O", 0.3488, 0.9353, 0.8444], ["O", 0.0358, 0.6662, 0.7595], ["O", 0.4999, 0.8484, 0.7088], ["Mg", 0.7463, 0.5451, 0.843], ["O", 0.3784, 0.1775, 0.8197], ["O", 0.3289, 0.1658, 0.6638], ["Ta", 0.5171, 0.8474, 0.899], ["O", 0.6516, 0.1549, 0.7112], ["Ta", 0.991, 0.502, 0.887], ["Ta", 0.6752, 0.5229, 0.6966], ["Ta", 0.1483, 0.4776, 0.6938], ["O", 0.3138, 0.9676, 0.7191], ["O", 0.5588, 0.8587, 0.8571], ["O", 0.0052, 0.4867, 0.6633], ["O", 0.1146, 0.6215, 0.8529]]}, "structure_after_r2scan": {"lattice_angstrom": [[9.228, 5.328, 0.0], [-9.228, 5.328, 0.0], [0.0, 0.0, 43.76]], "sites_fractional": [["Si", 0.9983, 0.498, 0.6259], ["Si", 0.1662, 0.8314, 0.6255], ["Si", 0.9996, 0.9979, 0.6276], ["Si", 0.1623, 0.332, 0.6252], ["Si", 0.3301, 0.6639, 0.6255], ["Si", 0.3334, 0.1658, 0.6278], ["Si", 0.4999, 0.5019, 0.6258], ["Si", 0.6647, 0.8343, 0.6265], ["Si", 0.496, 0.998, 0.6253], ["Si", 0.6648, 0.3365, 0.6272], ["Si", 0.8291, 0.6639, 0.6275], ["Si", 0.8288, 0.165, 0.6257], ["C", 0.1645, 0.6643, 0.6116], ["C", 0.3314, 0.9994, 0.6117], ["C", 0.1648, 0.1651, 0.6129], ["C", 0.3313, 0.4986, 0.6117], ["C", 0.4973, 0.8316, 0.6117], ["C", 0.4988, 0.3341, 0.6122], ["C", 0.6662, 0.6686, 0.6121], ["C", 0.8334, 0.9997, 0.6128], ["C", 0.663, 0.167, 0.6124], ["C", 0.8329, 0.5002, 0.6123], ["C", 0.9978, 0.8311, 0.6133], ["C", 0.9959, 0.3308, 0.6116], ["Si", 0.1662, 0.6661, 0.5685], ["Si", 0.3332, 0.0002, 0.5687], ["Si", 0.1662, 0.1661, 0.5693], ["Si", 0.3332, 0.4998, 0.5686], ["Si", 0.4993, 0.8326, 0.5686], ["Si", 0.4999, 0.3333, 0.5691], ["Si", 0.6667, 0.6671, 0.5689], ["Si", 0.8337, 0.9999, 0.5691], ["Si", 0.6657, 0.167, 0.5689], ["Si", 0.8332, 0.5001, 0.5691], ["Si", 0.9993, 0.8327, 0.5693], ["Si", 0.999, 0.3326, 0.5685], ["C", 0.1667, 0.5, 0.5544], ["C", 0.3333, 0.8333, 0.5544], ["C", 0.1667, 1.0, 0.5544], ["C", 0.3333, 0.3333, 0.5544], ["C", 0.5, 0.6667, 0.5544], ["C", 0.5, 0.1667, 0.5544], ["C", 0.6667, 0.5, 0.5544], ["C", 0.8333, 0.8333, 0.5544], ["C", 0.6667, 1.0, 0.5544], ["C", 0.8333, 0.3333, 0.5544], ["C", 0.0, 0.6667, 0.5544], ["C", 0.0, 0.1667, 0.5544], ["Si", 0.1667, 0.5, 0.5112], ["Si", 0.3333, 0.8333, 0.5112], ["Si", 0.1667, 1.0, 0.5112], ["Si", 0.3333, 0.3333, 0.5112], ["Si", 0.5, 0.6667, 0.5112], ["Si", 0.5, 0.1667, 0.5112], ["Si", 0.6667, 0.5, 0.5112], ["Si", 0.8333, 0.8333, 0.5112], ["Si", 0.6667, 1.0, 0.5112], ["Si", 0.8333, 0.3333, 0.5112], ["Si", 0.0, 0.6667, 0.5112], ["Si", 0.0, 0.1667, 0.5112], ["C", 0.1667, 0.6667, 0.4968], ["C", 0.3333, 0.0, 0.4968], ["C", 0.1667, 0.1667, 0.4968], ["C", 0.3333, 0.5, 0.4968], ["C", 0.5, 0.8333, 0.4968], ["C", 0.5, 0.3333, 0.4968], ["C", 0.6667, 0.6667, 0.4968], ["C", 0.8333, 0.0, 0.4968], ["C", 0.6667, 0.1667, 0.4968], ["C", 0.8333, 0.5, 0.4968], ["C", 0.0, 0.8333, 0.4968], ["C", 0.0, 0.3333, 0.4968], ["Si", 0.1667, 0.6667, 0.4536], ["Si", 0.3333, 0.0, 0.4536], ["Si", 0.1667, 0.1667, 0.4536], ["Si", 0.3333, 0.5, 0.4536], ["Si", 0.5, 0.8333, 0.4536], ["Si", 0.5, 0.3333, 0.4536], ["Si", 0.6667, 0.6667, 0.4536], ["Si", 0.8333, 0.0, 0.4536], ["Si", 0.6667, 0.1667, 0.4536], ["Si", 0.8333, 0.5, 0.4536], ["Si", 0.0, 0.8333, 0.4536], ["Si", 0.0, 0.3333, 0.4536], ["C", 1.0, 0.5, 0.4394], ["C", 0.1667, 0.8333, 0.4394], ["C", 0.0, 0.0, 0.4394], ["C", 0.1667, 0.3333, 0.4394], ["C", 0.3333, 0.6667, 0.4394], ["C", 0.3333, 0.1667, 0.4394], ["C", 0.5, 0.5, 0.4394], ["C", 0.6667, 0.8333, 0.4394], ["C", 0.5, 1.0, 0.4394], ["C", 0.6667, 0.3333, 0.4394], ["C", 0.8333, 0.6667, 0.4394], ["C", 0.8333, 0.1667, 0.4394], ["Si", 1.0, 0.5, 0.3961], ["Si", 0.1667, 0.8333, 0.3961], ["Si", 0.0, 0.0, 0.3961], ["Si", 0.1667, 0.3333, 0.3961], ["Si", 0.3333, 0.6667, 0.3961], ["Si", 0.3333, 0.1667, 0.3961], ["Si", 0.5, 0.5, 0.3961], ["Si", 0.6667, 0.8333, 0.3961], ["Si", 0.5, 1.0, 0.3961], ["Si", 0.6667, 0.3333, 0.3961], ["Si", 0.8333, 0.6667, 0.3961], ["Si", 0.8333, 0.1667, 0.3961], ["C", 0.1667, 0.6667, 0.3817], ["C", 0.3333, 0.0, 0.3817], ["C", 0.1667, 0.1667, 0.3817], ["C", 0.3333, 0.5, 0.3817], ["C", 0.5, 0.8333, 0.3817], ["C", 0.5, 0.3333, 0.3817], ["C", 0.6667, 0.6667, 0.3817], ["C", 0.8333, 0.0, 0.3817], ["C", 0.6667, 0.1667, 0.3817], ["C", 0.8333, 0.5, 0.3817], ["C", 0.0, 0.8333, 0.3817], ["C", 0.0, 0.3333, 0.3817], ["H", 0.1667, 0.6667, 0.3572], ["H", 0.3333, 0.0, 0.3572], ["H", 0.1667, 0.1667, 0.3572], ["H", 0.3333, 0.5, 0.3572], ["H", 0.5, 0.8333, 0.3572], ["H", 0.5, 0.3333, 0.3572], ["H", 0.6667, 0.6667, 0.3572], ["H", 0.8333, 0.0, 0.3572], ["H", 0.6667, 0.1667, 0.3572], ["H", 0.8333, 0.5, 0.3572], ["H", 0.0, 0.8333, 0.3572], ["H", 0.0, 0.3333, 0.3572], ["Si", 0.0022, 0.5001, 0.0003], ["Si", 0.1684, 0.8334, 0.9996], ["Si", 0.0016, 0.0006, 0.0009], ["Si", 0.1693, 0.3351, 0.0004], ["Si", 0.3349, 0.666, 0.999], ["Si", 0.337, 0.1686, 0.0005], ["Si", 0.5022, 0.5002, 0.0002], ["Si", 0.669, 0.8328, 0.9988], ["Si", 0.5008, 0.0019, 0.9983], ["Si", 0.6665, 0.3324, 0.0006], ["Si", 0.8351, 0.668, 0.9999], ["Si", 0.834, 0.1655, 0.0001], ["C", 0.1686, 0.6674, 0.0141], ["C", 0.334, 0.0004, 0.0138], ["C", 0.1696, 0.1682, 0.0143], ["C", 0.3359, 0.5007, 0.0143], ["C", 0.5016, 0.8345, 0.0128], ["C", 0.5019, 0.334, 0.0147], ["C", 0.668, 0.6665, 0.0141], ["C", 0.8341, 0.9999, 0.0144], ["C", 0.6679, 0.1669, 0.014], ["C", 0.8341, 0.5, 0.0139], ["C", 0.0018, 0.8333, 0.0143], ["C", 0.0013, 0.3331, 0.0142], ["Si", 0.1672, 0.667, 0.0573], ["Si", 0.3333, 0.9998, 0.0572], ["Si", 0.1672, 0.167, 0.0575], ["Si", 0.3339, 0.5003, 0.0574], ["Si", 0.5003, 0.8336, 0.0566], ["Si", 0.5003, 0.3334, 0.0577], ["Si", 0.6668, 0.6667, 0.0573], ["Si", 0.833, 0.9998, 0.0574], ["Si", 0.6667, 0.1664, 0.0573], ["Si", 0.8333, 0.4999, 0.0574], ["Si", 0.0002, 0.8331, 0.0574], ["Si", 0.0002, 0.3331, 0.0574], ["C", 0.1667, 0.5, 0.0718], ["C", 0.3333, 0.8333, 0.0718], ["C", 0.1667, 1.0, 0.0718], ["C", 0.3333, 0.3333, 0.0718], ["C", 0.5, 0.6667, 0.0718], ["C", 0.5, 0.1667, 0.0718], ["C", 0.6667, 0.5, 0.0718], ["C", 0.8333, 0.8333, 0.0718], ["C", 0.6667, 1.0, 0.0718], ["C", 0.8333, 0.3333, 0.0718], ["C", 0.0, 0.6667, 0.0718], ["C", 0.0, 0.1667, 0.0718], ["Si", 0.1667, 0.5, 0.1151], ["Si", 0.3333, 0.8333, 0.1151], ["Si", 0.1667, 1.0, 0.1151], ["Si", 0.3333, 0.3333, 0.1151], ["Si", 0.5, 0.6667, 0.1151], ["Si", 0.5, 0.1667, 0.1151], ["Si", 0.6667, 0.5, 0.1151], ["Si", 0.8333, 0.8333, 0.1151], ["Si", 0.6667, 1.0, 0.1151], ["Si", 0.8333, 0.3333, 0.1151], ["Si", 0.0, 0.6667, 0.1151], ["Si", 0.0, 0.1667, 0.1151], ["C", 0.1667, 0.6667, 0.1295], ["C", 0.3333, 0.0, 0.1295], ["C", 0.1667, 0.1667, 0.1295], ["C", 0.3333, 0.5, 0.1295], ["C", 0.5, 0.8333, 0.1295], ["C", 0.5, 0.3333, 0.1295], ["C", 0.6667, 0.6667, 0.1295], ["C", 0.8333, 0.0, 0.1295], ["C", 0.6667, 0.1667, 0.1295], ["C", 0.8333, 0.5, 0.1295], ["C", 0.0, 0.8333, 0.1295], ["C", 0.0, 0.3333, 0.1295], ["Si", 0.1667, 0.6667, 0.1726], ["Si", 0.3333, 0.0, 0.1726], ["Si", 0.1667, 0.1667, 0.1726], ["Si", 0.3333, 0.5, 0.1726], ["Si", 0.5, 0.8333, 0.1726], ["Si", 0.5, 0.3333, 0.1726], ["Si", 0.6667, 0.6667, 0.1726], ["Si", 0.8333, 0.0, 0.1726], ["Si", 0.6667, 0.1667, 0.1726], ["Si", 0.8333, 0.5, 0.1726], ["Si", 0.0, 0.8333, 0.1726], ["Si", 0.0, 0.3333, 0.1726], ["C", 1.0, 0.5, 0.1869], ["C", 0.1667, 0.8333, 0.1869], ["C", 0.0, 0.0, 0.1869], ["C", 0.1667, 0.3333, 0.1869], ["C", 0.3333, 0.6667, 0.1869], ["C", 0.3333, 0.1667, 0.1869], ["C", 0.5, 0.5, 0.1869], ["C", 0.6667, 0.8333, 0.1869], ["C", 0.5, 1.0, 0.1869], ["C", 0.6667, 0.3333, 0.1869], ["C", 0.8333, 0.6667, 0.1869], ["C", 0.8333, 0.1667, 0.1869], ["Si", 1.0, 0.5, 0.2302], ["Si", 0.1667, 0.8333, 0.2302], ["Si", 0.0, 0.0, 0.2302], ["Si", 0.1667, 0.3333, 0.2302], ["Si", 0.3333, 0.6667, 0.2302], ["Si", 0.3333, 0.1667, 0.2302], ["Si", 0.5, 0.5, 0.2302], ["Si", 0.6667, 0.8333, 0.2302], ["Si", 0.5, 1.0, 0.2302], ["Si", 0.6667, 0.3333, 0.2302], ["Si", 0.8333, 0.6667, 0.2302], ["Si", 0.8333, 0.1667, 0.2302], ["C", 0.1667, 0.6667, 0.2446], ["C", 0.3333, 0.0, 0.2446], ["C", 0.1667, 0.1667, 0.2446], ["C", 0.3333, 0.5, 0.2446], ["C", 0.5, 0.8333, 0.2446], ["C", 0.5, 0.3333, 0.2446], ["C", 0.6667, 0.6667, 0.2446], ["C", 0.8333, 0.0, 0.2446], ["C", 0.6667, 0.1667, 0.2446], ["C", 0.8333, 0.5, 0.2446], ["C", 0.0, 0.8333, 0.2446], ["C", 0.0, 0.3333, 0.2446], ["H", 0.1667, 0.6667, 0.269], ["H", 0.3333, 0.0, 0.269], ["H", 0.1667, 0.1667, 0.269], ["H", 0.3333, 0.5, 0.269], ["H", 0.5, 0.8333, 0.269], ["H", 0.5, 0.3333, 0.269], ["H", 0.6667, 0.6667, 0.269], ["H", 0.8333, 0.0, 0.269], ["H", 0.6667, 0.1667, 0.269], ["H", 0.8333, 0.5, 0.269], ["H", 0.0, 0.8333, 0.269], ["H", 0.0, 0.3333, 0.269], ["O", 0.8119, 0.1602, 0.6634], ["O", 0.4908, 0.9852, 0.6634], ["O", 0.9863, 0.2939, 0.8263], ["Mg", 0.8357, 0.997, 0.9375], ["O", 0.1687, 0.0132, 0.9139], ["O", 0.8405, 0.6691, 0.962], ["O", 0.6403, 0.6507, 0.7183], ["O", 0.127, 0.4995, 0.7778], ["Mg", 0.5023, 0.5347, 0.8703], ["O", 0.7346, 0.047, 0.8107], ["Ta", 0.504, 0.3377, 0.9308], ["O", 0.4977, 0.1791, 0.9088], ["Mg", 0.1765, 0.669, 0.9383], ["O", 0.0071, 0.0034, 0.9637], ["Mg", 0.3369, 0.055, 0.7823], ["O", 0.0014, 0.4986, 0.9628], ["Mg", 0.3336, 0.5046, 0.9363], ["O", 0.4309, 0.9349, 0.7792], ["O", 0.0121, 0.1548, 0.9126], ["Ta", 0.7947, 0.2538, 0.8213], ["O", 0.1622, 0.342, 0.6629], ["O", 0.875, 0.0005, 0.8556], ["O", 0.6665, 0.996, 0.9126], ["O", 0.7752, 0.4616, 0.7229], ["O", 0.1815, 0.8285, 0.6627], ["O", 0.3243, 0.6522, 0.9619], ["Mg", 0.5775, 0.655, 0.7657], ["O", 0.8362, 0.0225, 0.7164], ["O", 0.6635, 0.4991, 0.9138], ["O", 0.2986, 0.7166, 0.8111], ["O", 0.1401, 0.4867, 0.9094], ["O", 0.9854, 0.878, 0.7384], ["Ta", 0.9512, 0.758, 0.7778], ["Mg", 0.9408, 0.4556, 0.7546], ["Mg", 0.3221, 0.3219, 0.6848], ["O", 0.8439, 0.3373, 0.9133], ["O", 0.7542, 0.6233, 0.7736], ["O", 0.8659, 0.8571, 0.9107], ["Mg", 0.1765, 0.4964, 0.8233], ["O", 0.3041, 0.4695, 0.7116], ["Ta", 0.6758, 0.0084, 0.6933], ["O", 0.1995, 0.2495, 0.7907], ["O", 0.6579, 0.8453, 0.6639], ["O", 0.6604, 0.3333, 0.9621], ["Mg", 0.0333, 0.1335, 0.8192], ["Mg", 0.4702, 0.169, 0.7141], ["O", 0.6986, 0.6835, 0.848], ["Mg", 0.6905, 0.6873, 0.9336], ["Ta", 0.3211, 0.8432, 0.6917], ["Ta", 0.2582, 0.6906, 0.7677], ["O", 0.8104, 0.6503, 0.6648], ["O", 0.168, 0.1773, 0.7187], ["Mg", 0.4912, 0.6627, 0.6923], ["Mg", 0.8329, 0.4989, 0.9404], ["O", 0.5051, 0.6584, 0.9075], ["O", 0.5976, 0.1281, 0.8369], ["Mg", 0.6294, 0.3941, 0.7641], ["Ta", 0.7485, 0.8557, 0.8279], ["Mg", 0.3352, 0.9953, 0.934], ["Ta", 0.5051, 0.9237, 0.8171], ["O", 0.4999, 0.0194, 0.9615], ["Ta", 0.0039, 0.01, 0.7091], ["Ta", 0.1465, 0.7943, 0.8366], ["Mg", 0.0064, 0.8386, 0.9379], ["Mg", 0.1726, 0.1714, 0.9403], ["O", 0.9424, 0.6624, 0.8173], ["O", 0.3337, 0.4691, 0.8411], ["O", 0.2092, 0.6664, 0.7153], ["O", 0.5838, 0.7908, 0.8009], ["O", 0.6824, 0.8304, 0.9619], ["O", 0.5383, 0.3915, 0.8486], ["O", 0.171, 0.3358, 0.9625], ["O", 0.9908, 0.635, 0.9099], ["O", 0.5014, 0.5104, 0.6635], ["Mg", 0.6694, 0.1615, 0.9354], ["O", 0.9897, 0.3737, 0.718], ["O", 0.3469, 0.1805, 0.9622], ["O", 0.0656, 0.8661, 0.8624], ["O", 0.8277, 0.399, 0.8531], ["O", 0.1692, 0.8322, 0.9614], ["O", 0.4784, 0.4501, 0.7828], ["O", 0.3535, 0.3505, 0.913], ["O", 0.3232, 0.6586, 0.6639], ["O", 0.5026, 0.4947, 0.9622], ["O", 0.4443, 0.2132, 0.7562], ["O", 0.3407, 0.8289, 0.9099], ["Ta", 0.3669, 0.3373, 0.817], ["O", 0.9046, 0.9042, 0.8005], ["Mg", 0.4642, 0.1723, 0.859], ["Ta", 0.0342, 0.025, 0.8845], ["O", 0.6734, 0.3537, 0.6646], ["O", 0.8336, 0.1639, 0.9623], ["O", 0.1581, 0.1581, 0.8554], ["O", 0.156, 0.887, 0.7973], ["O", 0.9991, 0.9896, 0.6658], ["Mg", 0.3217, 0.3116, 0.75], ["Mg", 0.0008, 0.3193, 0.9382], ["Mg", 0.8187, 0.3362, 0.6905], ["O", 0.4026, 0.6641, 0.7554], ["O", 0.4912, 0.3632, 0.7103], ["O", 0.7789, 0.3463, 0.7861], ["O", 0.3511, 0.9242, 0.8451], ["O", 0.0473, 0.6723, 0.758], ["O", 0.5019, 0.848, 0.709], ["Mg", 0.7513, 0.5327, 0.8395], ["O", 0.37, 0.1631, 0.8198], ["O", 0.3356, 0.1675, 0.6644], ["Ta", 0.5097, 0.8343, 0.8979], ["O", 0.6527, 0.1528, 0.711], ["Ta", 0.9867, 0.4873, 0.8873], ["Ta", 0.6713, 0.5186, 0.696], ["Ta", 0.1509, 0.4806, 0.6938], ["O", 0.3133, 0.9652, 0.7186], ["O", 0.5531, 0.8428, 0.8559], ["O", 0.0041, 0.4863, 0.6636], ["O", 0.1117, 0.6058, 0.8536]]}, "definitions": "The barrier for holes is the channel's valence edge less the insulator's, and that for electrons is the insulator's conduction edge less the channel's. By our own rule, the glass's valence edge passes over one filled level for every 20 anions, which in oxides usually puts it 0.2 to 0.7 eV under the highest, and with nitrogen can put it further. Its conduction edge passes over up to as many empty levels that are spread over fewer than ten atoms.", "run_times": ["r²SCAN and HSE06 on the channel's crystal (8 atoms): 8 s on 16 vCPUs (Intel Xeon).", "melt, quench and vibrations of the glass with PET-MAD, 6 runs (117 atoms): 2,294 to 2,632 s each on 4 vCPUs (AMD EPYC).", "r²SCAN relaxation of the glass in the DFT code, 6 runs (117 atoms): 145 to 915 s each on 16 vCPUs (AMD EPYC, Intel Xeon).", "levels of the glass in the DFT code, once with HSE06 and twice with dielectric-dependent PBE0, 6 runs (117 atoms): 263 to 670 s each on 16 vCPUs (AMD EPYC, Intel Xeon).", "melt and quench of the insulator on the channel with PET-MAD, 10 runs (284 atoms): 1,357 to 2,039 s each on 16 vCPUs (AMD EPYC).", "r²SCAN relaxation of the stack in the DFT code, 10 runs (380 atoms): 236 to 655 s each on 16 vCPUs (Intel Xeon)."]}